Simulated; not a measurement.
{"formula": "MnF3·3H2O", "space_group": "P2_1/c", "property": "relaxed structure and formation energy", "method": {"name": "r²SCAN+U+rVV10 (U = 1.7 eV on Mn)", "program": "dft", "known_error": "On molecular and organic crystals with hydrogen in our tests, none with a Hubbard U, it put 14 formation energies 0.1 eV per atom below their measured enthalpies, and made volumes 5% too small, on average. Its competing phases and elements may have used any of our builds. Put on one zero, their energies agreed within 0.13 meV per atom in nine of ten, but about one magnetic run in fifty ended in another state."}, "notes": ["The hull is built from a list of measured and predicted phases of these elements, in the same method. Most of those were relaxed by a learned potential and then loosely by DFT, which in a few left the potential's cell as it was.", "The energies of the metals with a U, and of O₂, F₂ and Cl₂, each have a shift that is fitted to measured formation enthalpies.", "In our tests on fluorides of Cr and Co, the method favoured the metal's higher valence by about 0.2 eV per metal atom, which bears on the energy above the hull.", "The formation energy leaves out zero-point energy, which matters with so much hydrogen.", "A label such as Mn1 counts that element's sites, in the structure's order.", "The formation energy is relative to Mn's fitted energy, O₂'s fitted energy, H₂ molecules and F₂'s fitted energy.", "Our list of phases has no other structure of this formula, so none was compared.", "In our tests on oxides, the gap in r²SCAN with a U missed measured ones by 0.5 eV on average, and was about as often too wide as too narrow.", "r²SCAN+U+rVV10 can choose the wrong magnetic order, or give one to a crystal that really has none."], "caution": "Some of these results are doubtful; see the notes after them.", "values": {"formation_energy_eV_per_atom": -1.621, "energy_above_hull_meV_per_atom": 0, "band_gap_eV": 1.78, "gap_is_direct": true, "least_direct_gap_eV": 1.78, "density_g_per_cm3": 2.29, "volume_Å3_per_atom": 9.25, "magnetic_order": "ferromagnetic", "kind_of_order_is_decided_in_this_method": false, "net_moment_μB_per_formula_unit": 4.0, "dimensions_of_bonding": 0, "is_polar": false, "nearest_neighbours_Å": {"O–H": 0.97, "H–F": 1.61, "Mn–F": 1.82}, "neighbours": {"Mn1": "2 F at 1.82 Å (180° apart) and 4 O (2 at 2.04 and 2 at 2.10 Å) [MnF₂O₄ octahedron, angles 87 to 93°]", "Mn2": "4 F at 1.86 Å and 2 O at 2.19 Å [MnF₄O₂ octahedron]", "O1, O2 and O3": "2 H at 0.97 to 0.99 Å (106 to 107° apart) and 1 Mn at 2.04 to 2.19 Å", "H1, H2, H3, H4, H5 and H6": "1 O at 0.97 to 0.99 Å, facing 1 F at 1.61 to 1.75 Å (O–H···F 171 to 177°)", "F1, F2 and F3": "1 H at 1.61 to 1.68 Å (bonded to another atom) and 1 Mn at 1.82 to 1.86 Å"}, "lowest_mixture_of_other_formulas": [{"formula": "MnF3·2H2O", "space_group": "P2_1/c", "share_of_atoms": 0.769, "formation_energy_eV_per_atom": -1.781, "structure_is_by_analogy": true}, {"formula": "H2O", "space_group": "R-3", "share_of_atoms": 0.231, "formation_energy_eV_per_atom": -1.085, "structure_is_from": "the Materials Project"}], "energy_above_that_mixture_meV_per_atom": 0}, "measured": ["The calculation began from the structure of COD 1546402 (Molinier and Massa, Journal of Fluorine Chemistry 57, 139, 1992).", "Measured on MnF3(H2O)3 (NiSnCl6(H2O)6 (I6_1) type, R-3): density 2.114 g/cm³ (powder, X-ray density).", "Measured: volume 9.83 Å³/atom (293 K, diffraction).", "Measured: volume 9.82 Å³/atom (293 K, diffraction)."], "structure": {"cell": {"a": 8.271, "b": 9.441, "c": 6.194, "beta": 95.83}, "sites": [["Mn", "2a", 0, 0, 0], ["Mn", "2d", 0.5, 0, 0.5], ["O", "4e", 0.0156, 0.1011, 0.304], ["O", "4e", 0.2115, 0.0945, 0.9375], ["O", "4e", 0.3819, 0.7019, 0.908], ["H", "4e", 0.0219, 0.698, 0.1772], ["H", "4e", 0.1176, 0.0894, 0.3976], ["H", "4e", 0.2455, 0.0796, 0.791], ["H", "4e", 0.3072, 0.0766, 0.0421], ["H", "4e", 0.2899, 0.6877, 0.7993], ["H", "4e", 0.4412, 0.7829, 0.8575], ["F", "4e", 0.111, 0.6459, 0.6365], ["F", "4e", 0.2958, 0.0695, 0.5471], ["F", "4e", 0.4686, 0.0623, 0.2141]], "relaxed_in": "r²SCAN+U+rVV10 (U = 1.7 eV on Mn)", "before_relaxation": {"source": "a measured one from the Crystallography Open Database", "space_group": "P2_1/c", "cell": {"a": 8.413, "b": 9.618, "c": 6.37, "beta": 97.71}, "sites": [["Mn", "2a", 0, 0, 0], ["Mn", "2d", 0.5, 0, 0.5], ["O", "4e", 0.0367, 0.1053, 0.2866], ["O", "4e", 0.2141, 0.0709, 0.9342], ["O", "4e", 0.3848, 0.6952, 0.8857], ["H", "4e", 0.0049, 0.6726, 0.1844], ["H", "4e", 0.1128, 0.1035, 0.3691], ["H", "4e", 0.2427, 0.0564, 0.8262], ["H", "4e", 0.2893, 0.0545, 0.0132], ["H", "4e", 0.3099, 0.6843, 0.8033], ["H", "4e", 0.4405, 0.7374, 0.8229], ["F", "4e", 0.0956, 0.6475, 0.6358], ["F", "4e", 0.3015, 0.0596, 0.5543], ["F", "4e", 0.46, 0.0751, 0.2329]]}}, "notes_on_the_results": {"notes": ["DFT reaches this structure both by itself and after a learned potential has taken the relaxation's first steps. No distortion of lower symmetry was looked for, except any that an order of spins or orbitals brings, so the crystal may be unstable against one.", "Its volume ends 6% smaller than in the measured structure from which it began. The calculation leaves out thermal and zero-point expansion.", "The strongest bonds, judged by their lengths, form separate MnO₄H₈F₂ and MnO₂H₄F₄ groups, and the shortest contact between those is H–F at 1.61 Å. Between atoms other than H it is O–F at 2.59 Å.", "The relaxed crystal is itself among the listed phases, one from the Materials Project, and the Materials Project or the COD lists a sample in its space group.", "The magnetic order is undecided, since the lowest states are too close to rank with confidence.", "Occupations of the d shells' natural orbitals, out of 1 for each spin, with U = 1.7 eV on Mn: Mn1, majority 1.00, 0.99 × 3, 0.36 and minority 0.22, 0.15, 0.07 × 2, 0.04; Mn2, majority 1.00 × 2, 0.99 × 2, 0.35 and minority 0.21, 0.14, 0.08, 0.06, 0.05.", "The electrons with a U may settle in several states, and this is the lowest that a search found in this cell.", "The band gap is direct, at a point near k = (0.33, 0, 0.2). Both edges of the gap belong to the majority spin. The conduction bands are as low at Γ, to within 0.01 eV. Here k is in the reciprocal axes of the conventional cell."]}, "run_times": {"relaxation_and_ground_state": ["The learned potential PET-OMat, first guess at the structure, which DFT may not use (52 atoms): 14 s on 4 vCPUs (Intel Xeon).", "r²SCAN+U+rVV10 single point, 26 runs (spin-polarised): from 6 s (52 atoms, 12 k-points, light settings) to 58 s (104 atoms, 12 k-points, light settings) on 16 vCPUs, summing to 12 min.", "r²SCAN+U+rVV10 search for the lowest filling of the orbitals, 3 runs (52 atoms, 6 k-points, spin-polarised, light settings): 17 to 48 s each on 16 vCPUs (Intel Xeon), summing to 1.7 min.", "r²SCAN+U+rVV10 relaxation, 6 runs (spin-polarised): from 42 s to 78 s (both of those: 52 atoms, 80 k-points, 2 steps) on 16 vCPUs, summing to 5.8 min.", "r²SCAN+U+rVV10 single point with band energies, 2 runs (52 atoms, 80 k-points, spin-polarised): 68 s (bands at 17 k-points) and 93 s (bands at 75 k-points) on 16 vCPUs (Intel Xeon).", "Together these used 5.8 vCPU-hours."]}}